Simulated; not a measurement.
{"material": "amorphous SiO₂/largely crystalline HfO₂ with an oxide layer of 50% Al and 50% Ta", "family": "dipole layers between amorphous silica and largely crystalline hafnia", "design": {"dopant": "Ta", "codopant": "Al", "share": 50}, "added_cations_1e14_per_cm2": {"Al": 3.63, "Ta": 3.63}, "method": "Learned potentials made this structure. NEP89 quenched the two films, and PET-MAD relaxed them, and then, with every mass set to 25 u, melted the middle of the stack at 5000 K, held it at 3200 K for 4.5 ps, cooled it to 1400 K in 9 ps and then to 100 K, and relaxed it. r²SCAN at 500 eV (PAW, Γ point, dipole correction) then relaxed it for up to 12 steps, towards 0.12 eV/Å. Atoms tagged 0 stayed where the potentials put them, and those tagged 2 moved as one body. The undoped stacks' and crystalline oxides' values were calculated beforehand in the DFT code, with the same PAW files. A threshold shift is the vacuum step of a blank, which is the same stack with a layer of HfO₂, less this stack's.", "check_against_measurements": "This method missed its check: for six elements, differences between mean shifts were 0.32 V off, where 0.25 was allowed and predicting no change gives 0.44. That supports a large change's direction, and not its size. The other quantities are unchecked. Measured with Al alone, in other stacks: +40 mV for each 10¹⁴/cm² (Suarez-Segovia et al., IEEE Electron Device Letters), and +0.12 V for 0.56 nm of its oxide (Zheng et al., IEEE Transactions on Electron Devices, 2022).", "limits": "There is no silicon channel, gate metal or fixed charge, and the layer was put at the interface by hand. The potentials have no explicit long-range electrostatics. PET-MAD's energies favour large dipoles more than r²SCAN's do, so it probably exaggerates differences between layers. The slab's free faces can set its gap. The melt's height is fixed by an assumed volume for each oxide, which the added thickness mostly repeats.", "note": "This is one small glass. Its step scatters from glass to glass by 0.6 to 1.2 V, depending on the layer, so only the mean of many is a prediction. A state's shares are as the DFT code divides it among the atoms, and another division would give other shares.", "zero_of_the_shifts": "The blank only adds HfO₂ to HfO₂, which should shift nothing, yet its vacuum step lies 0.26 ± 0.05 V from that of the stack with no layer, for an unknown cause. So the zero of these shifts is unsure by about that much, and those from the blank were mostly more negative than the measured ones.", "threshold_shift_of_all_cells_V": {"mean": 0.101, "standard_error": 0.066, "cells": 125, "mean_from_the_stack_with_no_layer": 0.368}, "r2SCAN": {"vacuum_step_hafnia_less_silica_eV": -2.586, "slab_gap_eV": 3.797, "highest_filled_state_shares": {"O": 0.97, "Si": 0.01, "Hf": 0.0, "Al": 0.01, "Ta": 0.02}, "lowest_empty_state_shares": {"O": 0.4, "Si": 0.0, "Hf": 0.59, "Al": 0.0, "Ta": 0.01}, "threshold_shift_V": 0.961, "largest_force_left_eV_per_angstrom": 0.089, "dopants": {"Al": {"effective_coordination_number": 3.88, "oxygen_bond_angstrom": 1.748, "share_of_its_oxygens_on_Si": 0.19, "share_of_its_oxygens_on_Hf": 0.62}, "Ta": {"effective_coordination_number": 4.89, "oxygen_bond_angstrom": 1.931, "share_of_its_oxygens_on_Si": 0.32, "share_of_its_oxygens_on_Hf": 0.37}}, "Si_O_Si_bridges": 40, "oxygens_on_one_Si": 17, "O_O_bonds": 0}, "structure_from_the_learned_potentials": {"cell_angstrom": [10.5, 10.5, 29.0], "elements": "O Si O O O O O O O O O O O Si Si Si O O Si Si O O O O Si Si O Si Si O Si O Si O O O O Si O Si Si O O O Si O O O O O Si O O O O O O O Si O Si O Si O O Si Si Si Si O O O O Hf O O O Hf O O O Hf O O Hf O O Hf Hf O O Hf O O O O Hf O O O O Hf Hf O Hf O Hf Hf O Hf O O O Hf O O Hf O O Hf O O O Hf Hf O Hf O O O O Hf Hf O O Hf O O O O O Hf O O O O O Al O O O Al O Al O O O Ta O Ta O Ta Ta O O O O Al", "tags": "100110001110111100110010000011100110110001111101011010011110000111001100121121222111221122211111122121222221211212221121221121112212211221112221111111111111111111111111", "positions_angstrom": [[5.21, 6.347, 15.086], [8.002, 7.991, 6.021], [7.133, 3.147, 7.392], [7.761, 6.752, 9.547], [9.664, 4.881, 12.04], [8.863, 3.274, 5.484], [6.727, 7.056, 5.634], [1.797, 2.548, 8.471], [8.781, 9.863, 12.596], [9.311, 0.924, 15.062], [2.55, 5.692, 10.94], [3.029, 1.208, 6.557], [0.732, 9.687, 11.53], [4.379, 0.005, 12.271], [9.674, 3.296, 11.998], [2.787, 5.538, 12.552], [7.755, 9.486, 5.359], [6.931, 1.698, 5.135], [4.461, 2.892, 12.74], [10.232, 9.079, 12.634], [6.109, 5.636, 7.767], [7.339, 0.576, 7.495], [0.02, 2.832, 10.637], [2.779, 5.827, 8.373], [5.842, 5.8, 6.18], [6.678, 1.872, 8.262], [9.803, 2.257, 7.94], [6.895, 0.259, 5.937], [3.465, 9.242, 9.485], [3.771, 6.745, 12.918], [7.629, 2.99, 18.887], [10.271, 7.116, 8.152], [10.006, 3.238, 6.621], [3.886, 9.44, 13.368], [5.53, 3.17, 11.561], [5.298, 10.439, 5.939], [7.265, 4.331, 9.946], [6.963, 3.036, 10.862], [10.113, 4.796, 7.067], [2.876, 5.554, 6.773], [8.895, 7.682, 8.81], [7.011, 1.807, 9.81], [8.148, 2.737, 11.901], [3.987, 10.13, 10.736], [9.48, 2.576, 15.012], [2.159, 2.178, 18.164], [8.03, 8.326, 7.606], [5.084, 5.617, 10.03], [1.516, 6.285, 6.188], [5.251, 2.809, 14.134], [0.473, 9.607, 9.952], [4.183, 9.732, 8.105], [3.729, 1.473, 12.503], [0.881, 2.665, 5.972], [4.234, 6.1, 6.049], [9.575, 8.789, 9.773], [9.965, 7.538, 12.426], [1.857, 9.133, 9.259], [3.57, 6.188, 9.765], [3.01, 3.944, 6.579], [10.464, 6.344, 6.728], [6.355, 4.455, 5.365], [4.367, 0.51, 7.142], [10.127, 2.823, 13.518], [0.246, 0.57, 9.403], [6.562, 5.643, 9.326], [2.219, 2.569, 6.891], [7.271, 3.165, 5.779], [0.356, 2.132, 9.19], [3.928, 7.748, 9.779], [9.401, 7.14, 5.722], [5.075, 1.674, 8.045], [5.542, 9.96, 18.12], [9.266, 10.026, 23.437], [0.336, 8.047, 16.381], [6.584, 0.355, 15.429], [5.766, 8.563, 22.044], [9.289, 5.942, 19.762], [2.266, 0.786, 21.857], [2.267, 3.311, 22.045], [7.517, 0.82, 23.813], [5.942, 0.459, 19.768], [3.361, 4.056, 12.817], [4.252, 1.72, 16.736], [7.515, 7.444, 22.333], [4.014, 6.071, 23.805], [4.024, 9.883, 20.03], [1.198, 6.206, 15.76], [2.266, 10.028, 23.438], [4.017, 8.879, 23.865], [9.264, 0.78, 21.854], [4.508, 3.094, 18.335], [0.489, 7.214, 20.166], [5.295, 6.768, 17.977], [7.55, 2.067, 20.274], [7.454, 6.748, 20.159], [6.128, 2.417, 15.767], [4.016, 0.82, 23.808], [2.266, 8.561, 22.046], [7.678, 10.021, 19.849], [5.767, 6.037, 21.852], [2.153, 5.867, 19.566], [4.016, 2.196, 22.338], [9.266, 3.306, 22.049], [5.766, 4.78, 23.434], [7.513, 3.63, 23.863], [4.015, 7.447, 22.335], [0.292, 3.291, 18.215], [7.515, 8.878, 23.86], [4.042, 8.558, 18.41], [4.17, 1.938, 20.033], [0.517, 3.627, 23.863], [8.7, 4.296, 18.762], [5.767, 10.029, 23.437], [9.268, 8.558, 22.045], [0.513, 6.068, 23.813], [9.366, 0.532, 19.649], [4.001, 7.173, 20.179], [9.27, 6.03, 21.852], [2.31, 0.683, 19.776], [2.26, 6.035, 21.855], [4.017, 3.63, 23.863], [8.736, 8.906, 15.051], [0.572, 8.516, 18.465], [0.516, 7.441, 22.339], [1.364, 5.081, 17.46], [5.632, 5.905, 19.756], [2.286, 7.434, 18.247], [0.517, 8.877, 23.865], [7.516, 6.071, 23.805], [9.833, 6.198, 14.928], [2.266, 4.779, 23.436], [7.515, 2.193, 22.339], [0.528, 4.666, 19.791], [9.965, 10.066, 17.667], [0.516, 2.192, 22.337], [5.766, 3.313, 22.043], [4.492, 8.824, 16.23], [3.751, 4.695, 19.304], [0.515, 1.95, 20.115], [5.769, 0.787, 21.856], [9.266, 4.778, 23.437], [0.514, 0.818, 23.809], [9.022, 2.043, 18.318], [6.304, 8.46, 14.035], [5.376, 4.115, 16.758], [2.493, 10.034, 17.999], [10.215, 6.036, 13.156], [7.622, 5.856, 16.398], [9.447, 7.176, 18.162], [0.571, 9.384, 13.988], [5.878, 5.81, 16.543], [0.633, 9.91, 19.945], [6.072, 9.54, 16.518], [10.429, 3.148, 16.205], [7.274, 8.387, 16.963], [6.276, 4.059, 19.268], [8.671, 7.373, 16.328], [2.654, 7.333, 15.29], [7.303, 9.936, 13.779], [1.452, 5.652, 13.551], [10.446, 10.028, 15.633], [4.268, 7.821, 14.431], [6.027, 0.166, 12.547], [6.448, 2.025, 18.064], [7.936, 3.022, 15.264], [1.468, 0.601, 15.764], [2.692, 0.969, 16.883]]}, "structure_after_r2SCAN": {"cell_angstrom": [10.5, 10.5, 29.0], "elements": "O Si O O O O O O O O O O O Si Si Si O O Si Si O O O O Si Si O Si Si O Si O Si O O O O Si O Si Si O O O Si O O O O O Si O O O O O O O Si O Si O Si O O Si Si Si Si O O O O Hf O O O Hf O O O Hf O O Hf O O Hf Hf O O Hf O O O O Hf O O O O Hf Hf O Hf O Hf Hf O Hf O O O Hf O O Hf O O Hf O O O Hf Hf O Hf O O O O Hf Hf O O Hf O O O O O Hf O O O O O Al O O O Al O Al O O O Ta O Ta O Ta Ta O O O O Al", "tags": "100110001110111100110010000011100110110001111101011010011110000111001100121121222111221122211111122121222221211212221121221121112212211221112221111111111111111111111111", "positions_angstrom": [[5.668, 6.286, 14.946], [8.002, 7.991, 6.021], [7.133, 3.147, 7.392], [7.761, 6.772, 9.56], [9.73, 4.934, 12.04], [8.863, 3.274, 5.484], [6.727, 7.056, 5.634], [1.797, 2.548, 8.471], [9.058, 9.96, 12.546], [9.652, 1.01, 15.115], [2.62, 5.596, 10.95], [3.029, 1.208, 6.557], [0.94, 9.611, 11.425], [4.519, -0.082, 12.213], [9.74, 3.35, 11.967], [2.937, 5.435, 12.533], [7.755, 9.486, 5.359], [6.931, 1.698, 5.135], [4.596, 2.82, 12.733], [10.472, 9.103, 12.593], [6.109, 5.636, 7.767], [7.339, 0.576, 7.495], [0.057, 2.896, 10.608], [2.779, 5.827, 8.373], [5.842, 5.8, 6.18], [6.678, 1.872, 8.262], [9.803, 2.257, 7.94], [6.895, 0.259, 5.937], [3.441, 9.245, 9.456], [4.002, 6.583, 12.882], [7.999, 2.96, 18.77], [10.271, 7.116, 8.152], [10.006, 3.238, 6.621], [4.135, 9.283, 13.289], [5.565, 3.128, 11.487], [5.298, 10.439, 5.939], [7.294, 4.35, 9.932], [7.027, 3.044, 10.835], [10.113, 4.796, 7.067], [2.876, 5.554, 6.773], [8.895, 7.682, 8.81], [7.08, 1.811, 9.796], [8.204, 2.794, 11.904], [3.995, 10.132, 10.706], [9.766, 2.648, 14.984], [2.523, 2.162, 18.071], [8.03, 8.326, 7.606], [5.108, 5.653, 10.029], [1.516, 6.285, 6.188], [5.518, 2.807, 14.051], [0.496, 9.611, 9.881], [4.183, 9.732, 8.105], [3.901, 1.37, 12.597], [0.881, 2.665, 5.972], [4.234, 6.1, 6.049], [9.589, 8.794, 9.766], [10.135, 7.572, 12.445], [1.852, 9.198, 9.099], [3.581, 6.171, 9.755], [3.01, 3.944, 6.579], [10.464, 6.344, 6.728], [6.355, 4.455, 5.365], [4.367, 0.51, 7.142], [10.289, 2.858, 13.446], [0.199, 0.604, 9.47], [6.576, 5.656, 9.316], [2.219, 2.569, 6.891], [7.271, 3.165, 5.779], [0.358, 2.148, 9.181], [3.835, 7.749, 9.834], [9.401, 7.14, 5.722], [5.075, 1.674, 8.045], [5.868, 9.977, 17.976], [9.653, 9.982, 23.326], [0.706, 8.046, 16.28], [6.852, 0.333, 15.254], [6.153, 8.518, 21.933], [9.67, 5.921, 19.658], [2.653, 0.741, 21.746], [2.654, 3.266, 21.934], [7.904, 0.775, 23.702], [6.307, 0.433, 19.641], [3.452, 3.943, 12.861], [4.596, 1.697, 16.648], [7.902, 7.4, 22.222], [4.401, 6.026, 23.694], [4.394, 9.845, 19.924], [1.471, 6.139, 15.693], [2.653, 9.983, 23.327], [4.404, 8.834, 23.754], [9.651, 0.736, 21.743], [4.857, 3.076, 18.245], [0.866, 7.191, 20.064], [5.64, 6.734, 17.869], [7.928, 2.038, 20.158], [7.838, 6.716, 20.057], [6.423, 2.406, 15.663], [4.403, 0.776, 23.698], [2.653, 8.516, 21.935], [8.036, 9.998, 19.736], [6.154, 5.992, 21.741], [2.529, 5.839, 19.467], [4.403, 2.151, 22.227], [9.653, 3.261, 21.938], [6.153, 4.735, 23.323], [7.9, 3.586, 23.753], [4.402, 7.402, 22.224], [0.656, 3.287, 18.146], [7.902, 8.834, 23.749], [4.411, 8.521, 18.291], [4.551, 1.907, 19.939], [0.904, 3.583, 23.753], [9.083, 4.258, 18.701], [6.154, 9.984, 23.326], [9.655, 8.513, 21.935], [0.9, 6.024, 23.703], [9.732, 0.499, 19.522], [4.398, 7.148, 20.083], [9.656, 5.985, 21.742], [2.685, 0.642, 19.669], [2.647, 5.99, 21.744], [4.404, 3.585, 23.752], [9.041, 8.95, 14.985], [0.957, 8.498, 18.366], [0.902, 7.396, 22.228], [1.716, 5.075, 17.426], [6.016, 5.883, 19.644], [2.667, 7.421, 18.173], [0.904, 8.832, 23.754], [7.902, 6.027, 23.694], [10.06, 6.223, 14.898], [2.653, 4.734, 23.326], [7.902, 2.148, 22.228], [0.905, 4.64, 19.725], [10.298, 10.034, 17.612], [0.903, 2.148, 22.227], [6.153, 3.268, 21.932], [4.82, 8.761, 16.101], [4.129, 4.673, 19.224], [0.877, 1.921, 20.006], [6.156, 0.742, 21.745], [9.653, 4.733, 23.326], [0.901, 0.773, 23.698], [9.387, 2.017, 18.194], [6.61, 8.379, 13.874], [5.692, 4.102, 16.663], [2.854, 10.014, 17.893], [10.38, 6.053, 13.13], [7.982, 5.856, 16.458], [9.819, 7.178, 18.078], [0.869, 9.44, 13.9], [6.243, 5.777, 16.452], [1.017, 9.885, 19.855], [6.376, 9.533, 16.379], [10.761, 3.284, 16.11], [7.566, 8.391, 16.859], [6.651, 4.035, 19.157], [8.998, 7.393, 16.268], [3.062, 7.08, 15.306], [7.494, 9.911, 13.6], [1.613, 5.632, 13.526], [10.732, 10.05, 15.555], [4.595, 7.677, 14.34], [6.188, 0.085, 12.388], [6.809, 2.005, 17.949], [8.223, 3.08, 15.26], [1.78, 0.594, 15.707], [3.032, 0.956, 16.78]]}, "run_times": ["melt and quench of 2 cells with the learned potential PET-MAD, 64 runs (168 atoms): 2,241 to 5,120 s each on 4 vCPUs (AMD EPYC, Intel Xeon).", "r²SCAN relaxation, 128 runs (168 atoms): 85 to 1,260 s each on 16 vCPUs (AMD EPYC, Intel Xeon).", "HSE06 single point, 3 runs (168 atoms): 426 to 1,190 s each on 16 vCPUs (AMD EPYC, Intel Xeon)."]}